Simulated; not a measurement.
{"formula": "CH3Cl", "space_group": "Cmc2_1", "property": "electric field gradients and quadrupole couplings", "method": {"name": "r²SCAN+rVV10", "program": "dft", "known_error": "In our tests on 74 crystals, 83 quadrupole couplings of various elements lay typically 10% from the measured ones, and within 25% four times in five, though small ones can be far off."}, "notes": ["The gradients are for atoms at rest. Vzz is the tensor's principal value of largest size. A coupling is the size of eQVzz/h, for the isotope's tabulated quadrupole moment Q (Stone, IAEA, INDC(NDS)-0833, 2021). A site's number counts its element's sites in the structure's order.", "Our tests had no ²H. Where water or a CH₃, NH₃ or NH₄ group turns, a measured coupling is an average, and can be far smaller.", "The remaining notes are on the crystal's structure and ground state.", "In a crystal of molecules, the gap in r²SCAN+rVV10 was typically 35 to 45% narrower than by G₀W₀ in our tests."], "values": {"sites": {"C": {"Vzz_1e21_V_per_m2": 5.15, "asymmetry": 0.01}, "H1": {"Vzz_1e21_V_per_m2": 2.79, "asymmetry": 0.07, "isotope": "2H", "quadrupole_coupling_size_MHz": 0.193, "highest_NQR_line_MHz": 0.148}, "H2": {"Vzz_1e21_V_per_m2": 2.77, "asymmetry": 0.06, "isotope": "2H", "quadrupole_coupling_size_MHz": 0.191, "highest_NQR_line_MHz": 0.146}, "Cl": {"Vzz_1e21_V_per_m2": 34.6, "asymmetry": 0.01, "Vzz_axis": "towards a neighbouring C", "isotope": "35Cl", "quadrupole_coupling_size_MHz": 68.3, "highest_NQR_line_MHz": 34.1}}}, "structure": {"cell": {"a": 6.201, "b": 4.93, "c": 7.328}, "sites": [["C", "4a", 0, 0.1194, 0], ["H", "4a", 0, 0.0782, 0.4346], ["H", "8b", 0.1448, 0.1479, 0.0813], ["Cl", "4a", 0, 0.373, 0.8238]], "relaxed_in": "r²SCAN+rVV10", "starting_structure": "a calculated one from the Materials Project"}, "ground_state": {"method": "r²SCAN+rVV10", "program": "dft", "energy_above_hull_meV_per_atom": 65, "magnetic_order": "none"}, "notes_on_the_results": {"notes": ["Among the atoms of Cl, Vzz lies along 2 different directions.", "By Löwdin's projections, Cl's p orbital along the axis of Vzz holds 1.30 electrons, and the two across it 1.96 each on average. These counts move charge from anions to cations, so they compare only between sites with like neighbours, and to about 0.03 electron. In our tests such counts followed large changes of a gradient, but not always those of about 10%."]}, "run_times": {"this_property": ["r²SCAN+rVV10 single point with electric field gradients (10 atoms, 400 k-points): 13 s on 4 vCPUs (Intel Xeon).", "r²SCAN+rVV10 single point (10 atoms, 400 k-points): 18 s on 4 vCPUs (Intel Xeon).", "Together these used 2.1 vCPU-minutes."]}}